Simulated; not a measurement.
{"material": "amorphous SiO₂/largely crystalline HfO₂ with an oxide layer of 75% Po and 25% Ta", "family": "dipole layers between amorphous silica and largely crystalline hafnia", "design": {"dopant": "Po", "codopant": "Ta", "share": 25}, "added_cations_1e14_per_cm2": {"Po": 5.44, "Ta": 1.81}, "method": "Learned potentials made this structure. NEP89 quenched the two films, and PET-MAD relaxed them, and then, with every mass set to 25 u, melted the middle of the stack at 5000 K, held it at 3200 K for 4.5 ps, cooled it to 1400 K in 9 ps and then to 100 K, and relaxed it. r²SCAN at 500 eV (PAW, Γ point, dipole correction) then relaxed it for up to 12 steps, towards 0.12 eV/Å. Atoms tagged 0 stayed where the potentials put them, and those tagged 2 moved as one body. The undoped stacks' and crystalline oxides' values were calculated beforehand in the DFT code, with the same PAW files. A threshold shift is the vacuum step of a blank, which is the same stack with a layer of HfO₂, less this stack's.", "check_against_measurements": "This method missed its check: for six elements, differences between mean shifts were 0.32 V off, where 0.25 was allowed and predicting no change gives 0.44. That supports a large change's direction, and not its size. The other quantities are unchecked. No measured shift was compared for Po.", "limits": "There is no silicon channel, gate metal or fixed charge, and the layer was put at the interface by hand. The potentials have no explicit long-range electrostatics. PET-MAD's energies favour large dipoles more than r²SCAN's do, so it probably exaggerates differences between layers. The slab's free faces can set its gap. The melt's height is fixed by an assumed volume for each oxide, which the added thickness mostly repeats.", "note": "This is one small glass. Its step scatters from glass to glass by 0.6 to 1.2 V, depending on the layer, so only the mean of many is a prediction. A state's shares are as the DFT code divides it among the atoms, and another division would give other shares.", "zero_of_the_shifts": "The blank only adds HfO₂ to HfO₂, which should shift nothing, yet its vacuum step lies 0.26 ± 0.05 V from that of the stack with no layer, for an unknown cause. So the zero of these shifts is unsure by about that much, and those from the blank were mostly more negative than the measured ones.", "threshold_shift_of_all_cells_V": {"mean": -0.857, "standard_error": 0.063, "cells": 126, "mean_from_the_stack_with_no_layer": -0.587}, "r2SCAN": {"vacuum_step_hafnia_less_silica_eV": -0.431, "slab_gap_eV": 2.607, "highest_filled_state_shares": {"Si": 0.0, "O": 0.94, "Hf": 0.06, "Po": 0.0, "Ta": 0.0}, "lowest_empty_state_shares": {"Si": 0.03, "O": 0.45, "Hf": 0.0, "Po": 0.51, "Ta": 0.01}, "threshold_shift_V": -0.81, "largest_force_left_eV_per_angstrom": 0.268, "dopants": {"Po": {"effective_coordination_number": 3.62, "oxygen_bond_angstrom": 2.079, "share_of_its_oxygens_on_Si": 0.64, "share_of_its_oxygens_on_Hf": 0.18}, "Ta": {"effective_coordination_number": 4.98, "oxygen_bond_angstrom": 1.944, "share_of_its_oxygens_on_Si": 0.36, "share_of_its_oxygens_on_Hf": 0.36}}, "Si_O_Si_bridges": 36, "oxygens_on_one_Si": 24, "O_O_bonds": 0}, "structure_from_the_learned_potentials": {"cell_angstrom": [10.5, 10.5, 30.0], "elements": "Si Si O O O O Si Si O Si Si Si O O Si O O O O O Si Si Si O Si Si O O Si Si O Si O O O O O Si Si O O O O O O O O O O O Si O Si O O O Si O O O Si O O O O O O O O Si Si O O O O O Hf Hf Hf O O O Hf O O O O O Hf O Hf O Hf O O O O Hf O O Hf O Hf Hf Hf O O Hf Hf O Hf O O O O O Hf O O O O O Hf Hf Hf O Hf O Hf O O O O O O Hf O O O O O Hf O Hf O Po Po O Ta Po Po O O O Po O O O Po O O O O O O O O Ta O", "tags": "1110111010001000001010101001111100010000111001100100101001011110011001011121111112121222212121211222122211121122221211122121211222111122222211211111111111111111111111111", "positions_angstrom": [[8.942, 6.661, 15.722], [8.221, 0.977, 9.404], [2.152, 5.723, 9.719], [2.651, 1.291, 7.418], [6.899, 2.658, 17.226], [8.033, 9.672, 12.444], [8.387, 2.616, 17.937], [8.625, 1.405, 6.309], [6.289, 7.773, 12.945], [2.862, 2.906, 7.349], [1.826, 6.92, 8.702], [10.411, 3.842, 6.259], [2.471, 7.785, 14.927], [6.499, 3.457, 7.582], [7.624, 4.631, 7.626], [4.256, 3.054, 6.427], [7.015, 5.874, 6.802], [8.949, 10.359, 5.886], [9.209, 3.006, 13.43], [7.37, 8.236, 5.76], [9.526, 10.078, 11.785], [3.783, 0.12, 7.456], [2.712, 4.315, 10.18], [3.461, 9.398, 6.425], [6.777, 8.777, 11.795], [7.291, 8.768, 8.967], [8.755, 1.414, 7.952], [1.037, 2.251, 14.877], [5.558, 3.536, 17.554], [7.878, 3.968, 10.503], [5.433, 9.618, 11.385], [5.11, 3.468, 11.826], [2.096, 7.242, 5.556], [6.136, 8.044, 8.077], [7.091, 1.838, 5.823], [3.741, 0.285, 13.276], [9.135, 4.276, 7.172], [0.604, 6.722, 6.043], [6.324, 7.329, 6.613], [3.176, 3.6, 8.807], [2.578, 8.712, 11.845], [10.356, 8.703, 11.77], [9.246, 4.58, 11.177], [7.843, 4.937, 9.19], [9.776, 2.42, 5.677], [7.386, 8.1, 10.442], [1.267, 8.045, 9.707], [1.421, 3.504, 6.842], [3.222, 7.095, 7.878], [4.948, 3.583, 13.469], [3.409, 7.758, 6.4], [8.639, 8.682, 8.008], [4.32, 4.44, 14.721], [4.869, 7.239, 5.891], [9.147, 5.419, 14.621], [10.0, 7.893, 5.778], [8.78, 8.806, 6.359], [9.293, 2.912, 16.539], [7.026, 10.352, 9.215], [6.582, 4.106, 11.483], [4.827, 0.184, 14.432], [2.701, 4.381, 14.706], [1.5, 3.57, 11.021], [5.224, 0.85, 7.231], [3.758, 9.966, 8.917], [2.496, 2.849, 17.238], [3.991, 4.469, 11.169], [0.204, 5.249, 5.422], [0.657, 6.54, 7.66], [1.226, 7.948, 11.343], [5.748, 2.313, 6.71], [9.327, 0.202, 10.308], [3.37, 7.268, 19.799], [6.249, 2.446, 20.921], [7.948, 2.484, 24.572], [9.016, 2.517, 20.89], [7.552, 6.15, 18.836], [5.089, 4.028, 20.406], [5.083, 7.851, 20.494], [4.925, 9.062, 14.988], [9.043, 9.66, 20.458], [2.698, 5.988, 24.566], [10.094, 7.806, 20.335], [10.389, 2.487, 24.515], [1.002, 7.856, 18.749], [7.95, 5.982, 24.567], [2.691, 9.488, 24.57], [10.343, 7.739, 22.558], [9.094, 7.736, 24.145], [8.514, 3.984, 18.83], [6.507, 9.484, 23.045], [8.712, 1.156, 18.619], [9.095, 0.733, 24.147], [0.879, 6.054, 20.86], [7.62, 4.23, 22.756], [8.75, 7.896, 18.719], [4.403, 0.884, 15.827], [3.841, 0.735, 24.145], [5.093, 0.734, 22.56], [7.623, 0.731, 22.759], [2.39, 2.5, 19.283], [5.094, 7.733, 22.558], [3.841, 7.737, 24.142], [3.844, 4.236, 24.147], [10.07, 0.945, 20.468], [6.417, 9.525, 20.871], [1.02, 2.602, 20.905], [1.258, 5.989, 23.039], [7.597, 9.576, 19.033], [6.061, 5.952, 20.817], [6.508, 5.983, 23.044], [7.622, 7.735, 22.757], [5.093, 4.234, 22.562], [10.345, 0.735, 22.559], [1.025, 9.322, 20.942], [10.39, 5.988, 24.512], [2.05, 5.915, 19.193], [3.856, 9.585, 20.656], [3.665, 2.271, 20.843], [2.371, 7.739, 22.751], [2.373, 0.738, 22.754], [1.132, 0.759, 19.172], [6.507, 2.481, 23.045], [4.724, 10.112, 17.283], [1.255, 9.488, 23.04], [0.809, 4.148, 18.85], [4.974, 0.838, 20.399], [10.386, 9.488, 24.515], [1.258, 2.487, 23.042], [2.696, 2.488, 24.571], [8.899, 6.016, 20.375], [9.228, 0.164, 15.128], [6.253, 7.868, 18.835], [10.437, 7.03, 16.161], [5.132, 9.484, 24.513], [9.095, 4.232, 24.143], [5.138, 2.484, 24.519], [5.14, 5.988, 24.518], [7.943, 9.484, 24.578], [2.372, 4.237, 22.756], [2.183, 5.946, 17.154], [9.962, 4.175, 20.438], [10.344, 4.233, 22.557], [2.3, 9.506, 19.363], [3.522, 0.566, 18.65], [0.799, 0.336, 14.546], [3.754, 0.146, 11.015], [7.901, 2.377, 10.155], [7.677, 9.718, 15.026], [1.303, 4.024, 16.26], [4.197, 7.643, 13.606], [10.324, 0.641, 12.682], [8.27, 7.926, 14.949], [4.851, 5.984, 14.611], [0.297, 4.518, 12.441], [1.066, 6.457, 12.039], [6.998, 9.715, 16.74], [0.923, 9.616, 16.434], [8.128, 3.624, 14.914], [4.96, 3.896, 16.104], [3.234, 4.5, 19.833], [5.982, 0.271, 18.704], [5.916, 4.84, 18.49], [3.25, 8.735, 17.536], [4.914, 1.975, 11.253], [6.419, 0.444, 14.162], [4.707, 2.75, 18.662], [1.63, 7.898, 16.567], [7.997, 6.021, 16.856]]}, "structure_after_r2SCAN": {"cell_angstrom": [10.5, 10.5, 30.0], "elements": "Si Si O O O O Si Si O Si Si Si O O Si O O O O O Si Si Si O Si Si O O Si Si O Si O O O O O Si Si O O O O O O O O O O O Si O Si O O O Si O O O Si O O O O O O O O Si Si O O O O O Hf Hf Hf O O O Hf O O O O O Hf O Hf O Hf O O O O Hf O O Hf O Hf Hf Hf O O Hf Hf O Hf O O O O O Hf O O O O O Hf Hf Hf O Hf O Hf O O O O O O Hf O O O O O Hf O Hf O Po Po O Ta Po Po O O O Po O O O Po O O O O O O O O Ta O", "tags": "1110111010001000001010101001111100010000111001100100101001011110011001011121111112121222212121211222122211121122221211122121211222111122222211211111111111111111111111111", "positions_angstrom": [[9.016, 6.483, 15.531], [8.25, 0.961, 9.384], [2.123, 5.708, 9.712], [2.651, 1.291, 7.418], [6.949, 2.584, 16.968], [8.12, 9.991, 12.173], [8.434, 2.52, 17.697], [8.625, 1.405, 6.309], [6.608, 8.297, 13.176], [2.862, 2.906, 7.349], [1.826, 6.92, 8.702], [10.411, 3.842, 6.259], [2.407, 7.574, 14.665], [6.499, 3.457, 7.582], [7.624, 4.631, 7.626], [4.256, 3.054, 6.427], [7.015, 5.874, 6.802], [8.949, 10.359, 5.886], [9.16, 2.873, 13.19], [7.37, 8.236, 5.76], [9.668, 10.156, 11.597], [3.783, 0.12, 7.456], [2.701, 4.307, 10.171], [3.461, 9.398, 6.425], [6.856, 9.004, 11.756], [7.291, 8.768, 8.967], [8.755, 1.414, 7.952], [0.927, 2.255, 14.719], [5.61, 3.465, 17.306], [7.916, 3.94, 10.482], [5.378, 9.591, 11.356], [5.115, 3.45, 11.708], [2.096, 7.242, 5.556], [6.136, 8.044, 8.077], [7.091, 1.838, 5.823], [3.672, 0.541, 13.132], [9.135, 4.276, 7.172], [0.604, 6.722, 6.043], [6.324, 7.329, 6.613], [3.176, 3.6, 8.807], [2.525, 8.56, 11.964], [10.32, 8.693, 11.737], [9.303, 4.532, 11.106], [7.843, 4.937, 9.19], [9.776, 2.42, 5.677], [7.365, 8.132, 10.465], [1.301, 8.035, 9.742], [1.421, 3.504, 6.842], [3.222, 7.095, 7.878], [4.945, 3.43, 13.333], [3.409, 7.758, 6.4], [8.639, 8.682, 8.008], [4.307, 4.404, 14.508], [4.869, 7.239, 5.891], [9.107, 5.268, 14.38], [10.0, 7.893, 5.778], [8.78, 8.806, 6.359], [9.314, 2.844, 16.286], [7.026, 10.352, 9.215], [6.599, 4.076, 11.431], [4.778, 0.332, 14.273], [2.697, 4.312, 14.523], [1.545, 3.506, 11.007], [5.224, 0.85, 7.231], [3.758, 9.966, 8.917], [2.576, 2.768, 17.004], [4.006, 4.496, 11.12], [0.204, 5.249, 5.422], [0.657, 6.54, 7.66], [1.166, 7.851, 11.378], [5.748, 2.313, 6.71], [9.48, 0.184, 10.09], [3.481, 7.243, 19.469], [6.384, 2.336, 20.628], [8.089, 2.375, 24.304], [9.142, 2.399, 20.626], [7.641, 6.021, 18.632], [5.203, 3.908, 20.167], [5.204, 7.749, 20.236], [4.579, 9.228, 14.82], [9.159, 9.547, 20.182], [2.839, 5.88, 24.298], [10.195, 7.688, 20.096], [10.531, 2.378, 24.247], [1.089, 7.735, 18.464], [8.091, 5.874, 24.299], [2.833, 9.379, 24.301], [10.485, 7.631, 22.29], [9.236, 7.627, 23.876], [8.595, 3.875, 18.596], [6.649, 9.375, 22.776], [8.786, 1.057, 18.338], [9.237, 0.624, 23.879], [1.01, 5.964, 20.597], [7.762, 4.122, 22.487], [8.855, 7.757, 18.468], [4.509, 1.023, 15.709], [3.983, 0.626, 23.877], [5.235, 0.625, 22.292], [7.764, 0.623, 22.491], [2.527, 2.344, 19.024], [5.236, 7.624, 22.29], [3.983, 7.628, 23.874], [3.985, 4.127, 23.878], [10.19, 0.829, 20.209], [6.553, 9.401, 20.591], [1.14, 2.503, 20.607], [1.4, 5.88, 22.771], [7.7, 9.434, 18.786], [6.193, 5.854, 20.543], [6.649, 5.874, 22.776], [7.763, 7.626, 22.489], [5.235, 4.125, 22.294], [10.486, 0.626, 22.291], [1.14, 9.198, 20.667], [10.532, 5.879, 24.244], [2.198, 5.805, 18.972], [3.995, 9.476, 20.431], [3.802, 2.156, 20.591], [2.513, 7.63, 22.482], [2.514, 0.629, 22.485], [1.242, 0.623, 18.895], [6.648, 2.372, 22.777], [4.791, 10.052, 16.988], [1.397, 9.38, 22.771], [0.89, 4.102, 18.548], [5.119, 0.728, 20.14], [10.527, 9.38, 24.246], [1.4, 2.378, 22.773], [2.838, 2.379, 24.302], [9.017, 5.902, 20.15], [9.117, 0.125, 14.752], [6.362, 7.747, 18.577], [10.54, 6.663, 16.005], [5.274, 9.375, 24.244], [9.236, 4.124, 23.874], [5.28, 2.375, 24.25], [5.282, 5.879, 24.25], [8.084, 9.375, 24.309], [2.514, 4.128, 22.487], [2.34, 5.838, 16.935], [10.076, 4.06, 20.188], [10.486, 4.124, 22.288], [2.45, 9.371, 19.142], [3.636, 0.458, 18.446], [0.662, 0.351, 14.392], [3.776, 0.218, 10.97], [7.93, 2.339, 10.162], [7.612, 9.504, 14.614], [1.361, 3.997, 16.149], [4.014, 7.705, 13.484], [10.6, 0.684, 12.392], [8.55, 7.858, 14.848], [4.8, 5.924, 14.191], [0.285, 4.384, 12.417], [0.945, 6.366, 12.027], [6.865, 9.508, 16.301], [0.771, 9.387, 16.147], [8.122, 3.474, 14.708], [5.035, 3.948, 15.883], [3.346, 4.395, 19.612], [6.097, 0.126, 18.406], [6.001, 4.734, 18.264], [3.226, 8.713, 17.209], [4.89, 2.001, 10.984], [6.359, 0.428, 13.929], [4.778, 2.645, 18.397], [1.595, 7.772, 16.399], [8.019, 5.861, 16.622]]}, "run_times": ["melt and quench of 2 cells with the learned potential PET-MAD, 64 runs (169 atoms): 2,143 to 4,948 s each on 4 vCPUs (AMD EPYC, Intel Xeon).", "r²SCAN relaxation, 128 runs (169 atoms): 543 to 2,041 s each on 16 vCPUs (AMD EPYC, Intel Xeon).", "HSE06 single point, 4 runs (169 atoms): 779 to 1,603 s each on 16 vCPUs (AMD EPYC)."]}